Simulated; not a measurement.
{"formula": "AcAu3Sc4O12", "space_group": "Im-3", "property": "Mössbauer parameters", "of": {"nucleus": "197Au"}, "method": {"name": "r²SCAN", "program": "dft", "known_error": "Those of linear gold(I) were 11 to 38% too small, and those of square-planar gold(III) up to 1.9 mm/s off, most of all where the measured one is near zero."}, "notes": ["Spin–orbit coupling is left out, which can move the gradients at and beside Au. In our tests it moved some heavy elements' by next to nothing, and Bi's in Bi₂Se₃ by over half.", "The remaining notes are on the crystal's structure and ground state.", "In our tests on compounds of Rh, Ir, Pd, Pt or Au with oxygen or a halogen, the gap in r²SCAN was typically 30 to 50% narrower than HSE06's, which may itself be too wide."], "values": {"sites": {"Au": {"isomer_shift_mm_per_s": null, "quadrupole_splitting_mm_per_s": 0.86, "Vzz_1e21_V_per_m2": 7.54, "asymmetry": 0.67, "Vzz_axis": "along ⟨100⟩"}}}, "structure": {"cell": {"a": 7.885}, "sites": [["Au", "6b", 0, 0.5, 0.5], ["Sc", "8c", 0.25, 0.25, 0.25], ["Ac", "2a", 0, 0, 0], ["O", "24g", 0, 0.1668, 0.3042]], "relaxed_in": "r²SCAN", "starting_structure": "a calculated one from the Alexandria database"}, "ground_state": {"method": "r²SCAN", "program": "dft", "energy_above_hull_meV_per_atom": 0, "magnetic_order": "none"}, "notes_on_the_results": {"notes": ["The parameters are for atoms at rest. Velocities are for the γ ray of 77.3 keV. The splitting has the sign of eQVzz, for the ground level's tabulated quadrupole moment Q of +547 mb (Stone, IAEA, INDC(NDS)-0833, 2021).", "At Au the isomer shift comes out as +0.60 mm/s.", "By Löwdin's projections in the DFT code, Au's d orbitals hold 9.02 electrons, and dxy + dx²−y² − (dxz + dyz)/2 − dz² is +0.32, with z along the axis of Vzz. These counts move charge from anions to cations, so they compare only between sites with like neighbours, and to about 0.03 electron. A positive imbalance makes Vzz more positive, but uneven p orbitals, which aren't counted, often outweigh it.", "The isomer shift is against a source in Pt, from the density at the nucleus by a straight line that is fitted to the measured shifts of 12 sites. It misses those by nearly a fifth of their range, so the shift isn't given as a value."]}, "run_times": {"this_property": ["r²SCAN single point with electric field gradients (20 atoms, 6×6×6 k-mesh): 47 s on 4 vCPUs (Intel Xeon).", "r²SCAN single point (20 atoms, 6×6×6 k-mesh): 51 s on 4 vCPUs (Intel Xeon).", "Together these used 6.5 vCPU-minutes."]}}